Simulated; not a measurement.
{"material": "CoSi₂ on InP(001)", "family": "semiconductors under one contact", "design": {"semiconductor": "InP", "face": "(001)", "contact": "CoSi2"}, "name": "CoSi₂ on InP(001)", "semiconductor": "InP", "semiconductor_face": "(001)", "contact": "CoSi2", "contact_structure": "fluorite type", "contact_space_group": "Fm-3m", "spin": "none, so any magnetic order is left out", "terminating_element": null, "segregated_element": null, "method": "Periodic cells of alternating semiconductor and contact, each with two interfaces and its own orientation of the contact, which takes the strain. The learned potential PET-MAD chose each cell's endings and arrangement. Our DFT code then relaxed all but the semiconductor's middle in r²SCAN (PAW, 480 eV). A barrier joins r²SCAN's Fermi level to the bulk's HSE06 band edges through the electrostatic potential in that middle, with spin–orbit coupling in the valence edge. It and the interface energy are means of the cell's two interfaces. The interface energy is against the bulk semiconductor and the strained contact, whose strain energy is the learned potential's, at the chemical potentials given, which are in the middle of any range that is left free, and against the pure element for any added atoms. That with no reservoir has each cell at the potentials that favour it least, of those that the two crystals allow. A relaxation has settled once its forces are under 0.12 eV/Å and the next step promises under 0.03 eV, or once they are under 0.35 eV/Å and two steps have gained under 0.03 eV.", "check_against_measurements": {"summary": "The calculated electron barriers were compared with 84 published values, for cleanly laid metals and a few silicides on 16 semiconductors, and their difference between two semiconductors under one contact was 0.42 eV off (root mean square), or 0.38 eV without two partly finished cases. Diamond, SiC, GaN and ZnO were then set aside, as their barriers had been 0.6 to 1.2 eV off in separate checks of changing the contact, and on the other eleven it was 0.30 eV off, against 0.58 eV for predicting none, with barriers that were 0.16 eV too low on average, and nearly 0.4 eV on ZnS, ZnTe and CdTe. The difference between two contacts on one III–V crystal was worse than predicting none, and so was that between two nitrides or other such compounds on Si or Ge. On Ge, counting a later comparison, six of the seven contacts that were calculated under 0.35 eV measure 0.49 to 0.60. The ordered alloys, InAs, GaSb, AlSb, AlP, BP, BAs, BeTe, CdSe, the polar faces of CdS, compound contacts on any of these but Si and Ge, hole barriers, interface energies and the effect of changing the face are unchecked.", "properties": {"electron barrier": {"bar": "missed, with an error in a change of 0.42 eV, against a bar of 0.40 and 1.50 for predicting no change, once two partly finished cases are counted", "least_change_taken_as_resolved": "0.45 eV"}}, "failed": {"a barrier's change between two contacts on one III–V crystal": "an error in a change of 0.22 eV, against a bar of 0.40 and 0.17 for predicting no change", "a barrier's change between two nitrides or other such compounds on Si or Ge": "an error in a change of 0.36 eV, against a bar of 0.40 and 0.26 for predicting no change"}}, "notes": ["with one cell, the barrier is that of the arrangement found, and another search could give a different one", "every interface is clean and at 0 K; the search lets the outer 3 to 4 Å of each crystal mix, which for a reactive metal can take up most or all of the contact, as that may be only 11 Å thick", "the search is short and can miss the lowest arrangement, and the barriers have no image lowering or band bending", "the k-mesh is shifted to leave out the zone's centre, so states at a band's very edge aren't sampled; a negative barrier means that the Fermi level lies in the band, and its size is rough", "VASP supplied the band edges' small steps from the k-mesh to the true extrema, and the spin–orbit shift"], "caution": "Some of these results are doubtful; see the notes after them.", "electron_barrier_eV": 0.38, "hole_barrier_eV": 0.96, "hse06_band_gap_eV": 1.34, "interface_energy_J_per_m2": 1.47, "interface_energy_with_no_reservoir_J_per_m2": 2.08, "values_are": "means over the cells", "cells_without_a_result": 0, "barrier_standard_error_eV": 0.14, "barrier_standard_error_is": "from the 0.14 eV by which such a contact's cells usually scatter", "chemical_potentials_against_the_elements_eV": {"In": -0.38, "P": -0.38, "Co": -0.62, "Si": -0.31}, "cells": [{"contact_face": "(100)", "contact_strains_percent": [-0.7, -0.7], "area_angstrom2": 69.7, "formula": "Co30In32P38Si50", "electron_barrier_eV": 0.38, "hole_barrier_eV": 0.96, "interface_energy_J_per_m2": 1.47, "rough_electron_barriers_at_the_semiconductors_upper_and_lower_faces_from_the_field_in_its_middle_eV": [0.48, 0.27], "k_mesh": [4, 4, 1], "largest_force_eV_per_angstrom": 0.103, "relaxation_settled": true, "thickest_mixed_layer_angstrom": 0.0, "contact_atoms": 80, "contact_atoms_over_3.6_angstrom_from_the_semiconductors": 51, "structure_from_the_learned_potential": {"lattice_angstrom": [[8.349, 0.0, 0.0], [0.0, 8.349, 0.0], [2.428, -0.577, 39.551]], "species": ["Co", "Co", "Co", "Co", "Co", "Si", "Si", "Si", "Si", "Si", "Si", "Si", "Si", "Si", "Si", "Co", "Co", "Co", "Co", "Co", "P", "P", "P", "P", "P", "In", "In", "In", "In", "P", "P", "P", "P", "In", "In", "In", "In", "P", "P", "P", "P", "In", "In", "In", "In", "P", "P", "P", "P", "In", "In", "In", "In", "P", "P", "P", "P", "In", "In", "In", "In", "P", "P", "P", "P", "In", "In", "In", "In", "P", "P", "P", "P", "In", "In", "In", "In", "P", "P", "P", "P", "In", "In", "In", "In", "P", "P", "P", "P", "P", "Co", "Co", "Co", "Co", "Co", "Si", "Si", "Si", "Si", "Si", "Si", "Si", "Si", "Si", "Si", "Co", "Co", "Co", "Co", "Co", "Si", "Si", "Si", "Si", "Si", "Si", "Si", "Si", "Si", "Si", "Co", "Co", "Co", "Co", "Co", "Si", "Si", "Si", "Si", "Si", "Si", "Si", "Si", "Si", "Si", "Co", "Co", "Co", "Co", "Co", "Si", "Si", "Si", "Si", "Si", "Si", "Si", "Si", "Si", "Si"], "cartesian_positions_angstrom": [[0.058, 6.012, -15.72], [3.458, 7.697, -15.694], [5.036, 4.328, -15.68], [6.789, 0.971, -15.648], [1.755, 2.67, -15.618], [0.885, 4.372, -14.4], [1.763, 6.884, -14.39], [4.219, 6.018, -14.374], [7.58, 7.639, -14.374], [6.729, 5.138, -14.39], [5.961, 2.669, -14.364], [3.423, 3.483, -14.332], [0.104, 1.823, -14.318], [5.11, 0.128, -14.246], [2.64, 0.988, -14.255], [7.637, 3.509, -13.015], [2.5, 5.215, -12.988], [0.864, 0.143, -12.995], [5.905, 6.701, -12.961], [4.407, 1.895, -12.966], [7.912, 7.0, -12.044], [0.508, 5.042, -12.026], [3.644, 3.594, -11.922], [0.08, 1.835, -11.849], [4.313, 5.735, -11.81], [6.024, 1.986, -10.788], [2.059, 2.21, -10.299], [2.196, 6.148, -10.243], [6.29, 6.321, -10.102], [6.295, 4.034, -8.993], [2.125, 0.01, -8.938], [6.189, 0.16, -8.864], [2.109, 4.16, -8.664], [4.29, 4.15, -7.377], [4.154, 8.351, -7.355], [-0.067, 4.166, -7.358], [-0.01, 8.378, -7.449], [4.187, 6.248, -5.912], [4.179, 2.081, -5.888], [-0.015, 6.291, -5.939], [-0.0, 2.072, -5.908], [6.262, 2.087, -4.428], [6.262, 6.262, -4.428], [2.087, 2.087, -4.428], [2.087, 6.262, -4.428], [6.262, 4.174, -2.952], [6.262, 0.0, -2.952], [2.087, 4.174, -2.952], [2.087, 0.0, -2.952], [0.0, 8.349, -1.476], [0.0, 4.174, -1.476], [4.174, 8.349, -1.476], [4.174, 4.174, -1.476], [0.0, 2.087, 0.0], [0.0, 6.262, 0.0], [4.174, 2.087, 0.0], [4.174, 6.262, 0.0], [2.087, 6.262, 1.476], [2.087, 2.087, 1.476], [6.262, 6.262, 1.476], [6.262, 2.087, 1.476], [2.087, 0.0, 2.952], [2.087, 4.174, 2.952], [6.262, 0.0, 2.952], [6.262, 4.174, 2.952], [4.174, 4.174, 4.428], [4.174, 8.349, 4.428], [0.0, 4.174, 4.428], [0.0, 0.0, 4.428], [4.175, 6.262, 5.926], [4.173, 2.087, 5.857], [0.001, 6.261, 5.915], [0.002, 2.087, 5.921], [6.215, 2.131, 7.358], [6.274, 6.366, 7.413], [2.133, 2.047, 7.364], [2.075, 6.159, 7.414], [1.989, 8.292, 8.802], [6.358, 4.231, 8.799], [6.153, 0.106, 8.926], [2.195, 4.072, 8.932], [8.33, 0.641, 10.281], [0.015, 3.539, 10.281], [4.017, 8.264, 10.37], [4.336, 4.263, 10.372], [4.17, 6.268, 12.015], [2.504, 1.25, 12.142], [5.841, 2.931, 12.146], [0.55, 5.283, 12.184], [7.793, 7.256, 12.186], [7.496, 3.805, 13.12], [0.85, 0.38, 13.123], [4.171, 2.094, 13.124], [5.86, 7.022, 13.172], [2.483, 5.512, 13.173], [0.003, 2.096, 14.435], [5.032, 0.4, 14.463], [3.323, 3.791, 14.464], [4.173, 6.268, 14.526], [0.828, 4.603, 14.524], [7.52, 7.933, 14.526], [2.499, 1.25, 14.527], [1.686, 7.116, 14.541], [5.848, 2.939, 14.528], [6.669, 5.424, 14.542], [1.67, 2.92, 15.807], [6.684, 1.272, 15.806], [3.351, 7.96, 15.832], [5.003, 4.581, 15.832], [0.002, 6.269, 15.855], [3.332, 3.759, 17.171], [0.006, 2.094, 17.158], [5.027, 0.435, 17.171], [1.683, 7.11, 17.187], [6.677, 5.429, 17.189], [7.517, 7.949, 17.191], [4.178, 6.27, 17.186], [0.842, 4.592, 17.193], [5.85, 2.924, 17.198], [2.51, 1.268, 17.199], [4.178, 2.096, 18.523], [0.838, 0.431, 18.519], [5.844, 7.108, 18.515], [2.508, 5.431, 18.522], [7.518, 3.753, 18.521], [0.843, 4.588, 19.858], [5.852, 2.925, 19.863], [2.512, 1.261, 19.86], [7.518, 7.942, 19.855], [4.179, 6.276, 19.855], [5.023, 0.429, 19.857], [1.682, 7.109, 19.855], [6.678, 5.432, 19.848], [3.334, 3.759, 19.86], [0.004, 2.09, 19.861], [1.665, 2.912, 21.212], [6.688, 1.254, 21.205], [3.357, 7.952, 21.195], [0.0, 6.266, 21.173], [5.002, 4.599, 21.184], [6.68, 5.438, 22.508], [3.35, 3.751, 22.524], [0.006, 2.078, 22.559], [5.02, 0.431, 22.559], [1.674, 7.106, 22.493], [2.521, 1.254, 22.549], [7.544, 7.938, 22.543], [4.192, 6.278, 22.536], [0.812, 4.589, 22.523], [5.827, 2.922, 22.511]]}, "structure_relaxed_in_r2scan": {"lattice_angstrom": [[8.349, 0.0, 0.0], [0.0, 8.349, 0.0], [2.433, -0.548, 39.527]], "species": ["Co", "Co", "Co", "Co", "Co", "Si", "Si", "Si", "Si", "Si", "Si", "Si", "Si", "Si", "Si", "Co", "Co", "Co", "Co", "Co", "P", "P", "P", "P", "P", "In", "In", "In", "In", "P", "P", "P", "P", "In", "In", "In", "In", "P", "P", "P", "P", "In", "In", "In", "In", "P", "P", "P", "P", "In", "In", "In", "In", "P", "P", "P", "P", "In", "In", "In", "In", "P", "P", "P", "P", "In", "In", "In", "In", "P", "P", "P", "P", "In", "In", "In", "In", "P", "P", "P", "P", "In", "In", "In", "In", "P", "P", "P", "P", "P", "Co", "Co", "Co", "Co", "Co", "Si", "Si", "Si", "Si", "Si", "Si", "Si", "Si", "Si", "Si", "Co", "Co", "Co", "Co", "Co", "Si", "Si", "Si", "Si", "Si", "Si", "Si", "Si", "Si", "Si", "Co", "Co", "Co", "Co", "Co", "Si", "Si", "Si", "Si", "Si", "Si", "Si", "Si", "Si", "Si", "Co", "Co", "Co", "Co", "Co", "Si", "Si", "Si", "Si", "Si", "Si", "Si", "Si", "Si", "Si"], "cartesian_positions_angstrom": [[0.058, 5.974, -15.69], [3.452, 7.667, -15.69], [5.04, 4.315, -15.654], [6.761, 0.957, -15.637], [1.753, 2.63, -15.623], [0.872, 4.316, -14.383], [1.766, 6.853, -14.384], [4.21, 5.991, -14.351], [7.586, 7.624, -14.378], [6.728, 5.123, -14.358], [5.953, 2.66, -14.374], [3.395, 3.473, -14.32], [0.106, 1.783, -14.314], [5.1, 0.083, -14.242], [2.651, 0.964, -14.241], [7.613, 3.44, -13.006], [2.474, 5.19, -12.954], [0.877, 0.109, -12.992], [5.914, 6.701, -12.914], [4.44, 1.862, -12.958], [7.943, 6.977, -12.03], [0.46, 4.982, -12.013], [3.658, 3.552, -11.905], [0.152, 1.807, -11.832], [4.313, 5.69, -11.839], [6.08, 1.998, -10.848], [2.051, 2.267, -10.248], [2.181, 6.226, -10.331], [6.27, 6.331, -10.121], [6.274, 4.05, -9.009], [2.145, 0.038, -8.938], [6.197, 0.177, -8.896], [2.095, 4.26, -8.682], [4.276, 4.174, -7.382], [4.171, 8.362, -7.358], [-0.082, 4.191, -7.373], [-0.006, 8.389, -7.463], [4.19, 6.264, -5.904], [4.176, 2.099, -5.892], [-0.019, 6.307, -5.933], [-0.0, 2.089, -5.918], [6.262, 2.087, -4.428], [6.262, 6.262, -4.428], [2.087, 2.087, -4.428], [2.087, 6.262, -4.428], [6.262, 4.174, -2.952], [6.262, 0.0, -2.952], [2.087, 4.174, -2.952], [2.087, 0.0, -2.952], [0.0, 8.349, -1.476], [0.0, 4.174, -1.476], [4.174, 8.349, -1.476], [4.174, 4.174, -1.476], [0.0, 2.087, 0.0], [0.0, 6.262, 0.0], [4.174, 2.087, 0.0], [4.174, 6.262, 0.0], [2.087, 6.262, 1.476], [2.087, 2.087, 1.476], [6.262, 6.262, 1.476], [6.262, 2.087, 1.476], [2.087, 0.0, 2.952], [2.087, 4.174, 2.952], [6.262, 0.0, 2.952], [6.262, 4.174, 2.952], [4.174, 4.174, 4.428], [4.174, 8.349, 4.428], [0.0, 4.174, 4.428], [0.0, 0.0, 4.428], [4.174, 6.262, 5.935], [4.173, 2.088, 5.867], [-0.001, 6.262, 5.929], [-0.001, 2.088, 5.929], [6.212, 2.152, 7.378], [6.269, 6.377, 7.441], [2.134, 2.025, 7.379], [2.078, 6.15, 7.441], [2.037, 8.281, 8.847], [6.306, 4.246, 8.848], [6.161, 0.134, 8.959], [2.185, 4.045, 8.96], [8.355, 0.627, 10.29], [-0.009, 3.556, 10.292], [4.05, 8.308, 10.473], [4.294, 4.217, 10.475], [4.177, 6.264, 12.024], [2.431, 1.363, 12.112], [5.925, 2.819, 12.114], [0.569, 5.309, 12.179], [7.782, 7.226, 12.176], [7.562, 3.781, 13.062], [0.791, 0.402, 13.062], [4.177, 2.093, 13.048], [5.865, 7.05, 13.142], [2.489, 5.481, 13.142], [0.005, 2.093, 14.453], [5.031, 0.417, 14.452], [3.324, 3.768, 14.451], [4.176, 6.267, 14.501], [0.837, 4.584, 14.525], [7.514, 7.95, 14.525], [2.489, 1.246, 14.482], [1.671, 7.113, 14.495], [5.864, 2.94, 14.482], [6.681, 5.419, 14.492], [1.681, 2.907, 15.808], [6.674, 1.282, 15.808], [3.337, 7.952, 15.787], [5.016, 4.581, 15.787], [0.0, 6.266, 15.819], [3.345, 3.767, 17.153], [0.002, 2.091, 17.165], [5.007, 0.418, 17.154], [1.678, 7.096, 17.165], [6.678, 5.434, 17.168], [7.514, 7.945, 17.175], [4.175, 6.264, 17.16], [0.841, 4.59, 17.178], [5.842, 2.934, 17.189], [2.514, 1.252, 17.185], [4.176, 2.094, 18.499], [0.842, 0.416, 18.504], [5.841, 7.107, 18.501], [2.512, 5.429, 18.506], [7.519, 3.763, 18.509], [0.842, 4.59, 19.847], [5.841, 2.926, 19.84], [2.511, 1.259, 19.841], [7.514, 7.941, 19.841], [4.176, 6.272, 19.838], [5.011, 0.43, 19.851], [1.677, 7.098, 19.85], [6.682, 5.436, 19.844], [3.337, 3.754, 19.845], [0.007, 2.091, 19.845], [1.671, 2.914, 21.196], [6.687, 1.266, 21.188], [3.352, 7.946, 21.194], [0.004, 6.269, 21.187], [5.005, 4.594, 21.181], [6.675, 5.435, 22.497], [3.343, 3.745, 22.515], [-0.002, 2.088, 22.53], [5.021, 0.433, 22.535], [1.681, 7.104, 22.497], [2.515, 1.257, 22.527], [7.536, 7.953, 22.514], [4.184, 6.268, 22.523], [0.816, 4.578, 22.512], [5.832, 2.923, 22.506]]}}], "notes_on_the_results": {"notes": ["in cell 1 the two interfaces together are rich in the semiconductor's anions, as the search could choose among a face's endings and add atoms; a real contact with fewer to draw on could have another barrier", "the search could add or remove atoms at the chemical potentials given, as if from a reservoir, and the interface energy includes what that gained; had the two crystals been their only source, with pure elements left over, the same cells would give 2.08 J/m², or less if those elements reacted in turn"]}, "run_times": ["structure search with the learned potential PET-MAD (150 atoms): 879 s on 16 vCPUs (AMD EPYC).", "r²SCAN relaxation in our DFT code (150 atoms): 101 s on 16 vCPUs (AMD EPYC).", "r²SCAN single point in our DFT code (150 atoms): 1,150 s on 16 vCPUs (AMD EPYC)."]}